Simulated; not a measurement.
{"material": "ZrRh₃ on GaSb(110)", "family": "metallic compounds on III–V and II–VI semiconductors", "design": {"semiconductor": "GaSb", "face": "(110)", "contact": "ZrRh3"}, "name": "ZrRh₃ on GaSb(110)", "semiconductor": "GaSb", "semiconductor_face": "(110)", "contact": "ZrRh3", "contact_structure": "relaxed from COD 1539035", "contact_space_group": "Pm-3m", "spin": "none, so any magnetic order is left out", "terminating_element": null, "segregated_element": null, "method": "Periodic cells of alternating semiconductor and contact, each with two interfaces and its own orientation of the contact, which takes the strain. The learned potential PET-MAD chose each cell's endings and arrangement. Our DFT code then relaxed all but the semiconductor's middle in r²SCAN (PAW, 480 eV). A barrier joins r²SCAN's Fermi level to the bulk's HSE06 band edges through the electrostatic potential in that middle, with spin–orbit coupling in the valence edge. It and the interface energy are means of the cell's two interfaces. The interface energy is against the bulk semiconductor and the strained contact, whose strain energy is the learned potential's, at the chemical potentials given, which are in the middle of any range that is left free, and against the pure element for any added atoms. That with no reservoir has each cell at the potentials that favour it least, of those that the two crystals allow. A relaxation has settled once its forces are under 0.12 eV/Å and the next step promises under 0.03 eV, or once they are under 0.35 eV/Å and two steps have gained under 0.03 eV.", "check_against_measurements": {"summary": "This method failed its comparison with measurements on such contacts. Against 47 published barriers of cleanly laid contacts on III–V crystals, nearly all pure metals and two on an antimony-covered face, it was 0.30 eV off (root mean square), and 0.19 eV too low on average. The difference between two contacts on one crystal was 0.22 eV off, which is worse than the 0.17 eV of predicting none, though the difference between two semiconductors under one metal did beat that. These compounds, the ordered alloys and interface energies are unchecked. So these values are this method's, and aren't known to be a real contact's.", "properties": {}}, "notes": ["every interface is clean and at 0 K; the search lets the outer 3 to 4 Å of each crystal mix, which for a reactive metal can take up most or all of the contact, as that may be only 11 Å thick", "the search is short and can miss the lowest arrangement, and the barriers have no image lowering or band bending", "the k-mesh is shifted to leave out the zone's centre, so states at a band's very edge aren't sampled; a negative barrier means that the Fermi level lies in the band, and its size is rough", "VASP supplied the band edges' small steps from the k-mesh to the true extrema, and the spin–orbit shift"], "caution": "Some of these results are doubtful; see the notes after them.", "electron_barrier_eV": 0.42, "hole_barrier_eV": 0.12, "hse06_band_gap_eV": 0.54, "interface_energy_J_per_m2": 0.22, "interface_energy_with_no_reservoir_J_per_m2": 0.44, "values_are": "means over the cells", "cells_without_a_result": 0, "barrier_standard_error_eV": 0.14, "barrier_standard_error_is": "from the 0.14 eV by which such a contact's cells usually scatter", "chemical_potentials_against_the_elements_eV": {"Ga": -0.23, "Sb": -0.23, "Zr": -1.49, "Rh": -0.5}, "cells": [{"contact_face": "(210)", "contact_strains_percent": [4.0, -1.3], "area_angstrom2": 106.4, "formula": "Ga48Rh66Sb48Zr24", "electron_barrier_eV": 0.42, "hole_barrier_eV": 0.12, "interface_energy_J_per_m2": 0.22, "k_mesh": [4, 2, 1], "largest_force_eV_per_angstrom": 0.083, "relaxation_settled": true, "thickest_mixed_layer_angstrom": 3.6, "contact_atoms": 90, "contact_atoms_over_3.6_angstrom_from_the_semiconductors": 48, "structure_from_the_learned_potential": {"lattice_angstrom": [[8.672, 0.0, 0.0], [0.0, 12.264, 0.0], [-0.442, 0.713, 38.232]], "species": ["Rh", "Rh", "Rh", "Rh", "Rh", "Rh", "Zr", "Zr", "Zr", "Rh", "Rh", "Rh", "Rh", "Rh", "Rh", "Rh", "Rh", "Rh", "Ga", "Zr", "Rh", "Zr", "Zr", "Rh", "Ga", "Sb", "Sb", "Ga", "Rh", "Sb", "Ga", "Sb", "Ga", "Sb", "Sb", "Sb", "Ga", "Ga", "Ga", "Sb", "Sb", "Ga", "Ga", "Ga", "Sb", "Sb", "Sb", "Ga", "Sb", "Sb", "Sb", "Sb", "Ga", "Ga", "Ga", "Ga", "Sb", "Sb", "Sb", "Sb", "Ga", "Ga", "Ga", "Ga", "Sb", "Sb", "Sb", "Sb", "Ga", "Ga", "Ga", "Ga", "Sb", "Sb", "Sb", "Sb", "Ga", "Ga", "Ga", "Ga", "Sb", "Sb", "Sb", "Sb", "Ga", "Ga", "Ga", "Ga", "Sb", "Sb", "Sb", "Sb", "Ga", "Ga", "Ga", "Ga", "Sb", "Ga", "Sb", "Sb", "Ga", "Ga", "Ga", "Sb", "Ga", "Sb", "Ga", "Ga", "Sb", "Sb", "Sb", "Rh", "Sb", "Ga", "Ga", "Sb", "Ga", "Sb", "Sb", "Ga", "Rh", "Rh", "Zr", "Zr", "Zr", "Rh", "Rh", "Rh", "Rh", "Rh", "Rh", "Ga", "Rh", "Rh", "Rh", "Zr", "Zr", "Zr", "Rh", "Rh", "Rh", "Rh", "Rh", "Rh", "Zr", "Zr", "Zr", "Rh", "Rh", "Rh", "Rh", "Rh", "Rh", "Rh", "Rh", "Rh", "Zr", "Zr", "Zr", "Rh", "Rh", "Rh", "Rh", "Rh", "Rh", "Rh", "Rh", "Rh", "Zr", "Zr", "Zr", "Rh", "Rh", "Rh", "Rh", "Rh", "Rh", "Rh", "Rh", "Rh", "Zr", "Zr", "Zr", "Rh", "Rh", "Rh"], "cartesian_positions_angstrom": [[1.132, 4.788, -15.695], [1.164, 8.889, -15.678], [5.454, 10.927, -15.644], [5.465, 6.827, -15.655], [5.475, 2.738, -15.656], [1.158, 0.689, -15.604], [8.051, 6.948, -14.925], [8.081, 2.641, -14.868], [8.101, 10.931, -14.814], [3.811, 4.763, -14.708], [3.73, 8.886, -14.713], [3.745, 0.727, -14.696], [6.294, 0.678, -14.026], [6.288, 8.91, -13.966], [6.486, 4.773, -13.967], [1.985, 6.743, -13.832], [2.052, 10.924, -13.72], [1.996, 2.838, -13.708], [0.339, 4.842, -13.31], [4.749, 6.8, -13.175], [0.232, 8.831, -13.13], [4.858, 2.791, -13.129], [4.742, 10.897, -13.073], [0.227, 0.806, -12.984], [2.729, 4.819, -12.345], [2.599, 8.682, -12.148], [2.708, 0.798, -12.142], [0.152, 10.911, -11.913], [8.011, 3.187, -11.696], [7.052, 7.981, -11.619], [6.595, 5.261, -11.543], [6.731, 0.75, -11.485], [1.205, 2.381, -10.356], [0.446, 5.252, -10.24], [4.343, 4.714, -10.027], [4.497, 10.812, -9.833], [6.448, 3.004, -9.828], [2.391, 9.272, -9.475], [6.575, 9.268, -9.372], [0.145, 10.64, -9.329], [2.181, 1.711, -7.772], [0.006, 6.0, -7.672], [4.306, 0.049, -7.647], [4.336, 6.05, -7.643], [6.493, 1.587, -7.576], [2.187, 7.554, -7.528], [6.518, 7.525, -7.47], [0.073, 0.184, -7.449], [0.0, 10.731, -5.42], [0.0, 4.599, -5.42], [4.336, 10.731, -5.42], [4.336, 4.599, -5.42], [2.168, 3.066, -5.42], [2.168, 9.198, -5.42], [6.504, 3.066, -5.42], [6.504, 9.198, -5.42], [2.168, 1.533, -3.252], [2.168, 7.665, -3.252], [6.504, 1.533, -3.252], [6.504, 7.665, -3.252], [4.336, 6.132, -3.252], [4.336, 0.0, -3.252], [0.0, 6.132, -3.252], [0.0, 0.0, -3.252], [4.336, 4.599, -1.084], [4.336, 10.731, -1.084], [0.0, 4.599, -1.084], [0.0, 10.731, -1.084], [6.504, 9.198, -1.084], [6.504, 3.066, -1.084], [2.168, 9.198, -1.084], [2.168, 3.066, -1.084], [6.504, 7.665, 1.084], [6.504, 1.533, 1.084], [2.168, 7.665, 1.084], [2.168, 1.533, 1.084], [0.0, 0.0, 1.084], [0.0, 6.132, 1.084], [4.336, 0.0, 1.084], [4.336, 6.132, 1.084], [0.0, 10.731, 3.252], [0.0, 4.599, 3.252], [4.336, 10.731, 3.252], [4.336, 4.599, 3.252], [2.168, 3.066, 3.252], [2.168, 9.198, 3.252], [6.504, 3.066, 3.252], [6.504, 9.198, 3.252], [2.168, 1.533, 5.42], [2.168, 7.665, 5.42], [6.504, 1.533, 5.42], [6.504, 7.665, 5.42], [4.336, 6.132, 5.42], [4.336, 0.0, 5.42], [0.0, 6.132, 5.42], [0.0, 0.0, 5.42], [0.018, 4.427, 7.458], [6.373, 9.405, 7.467], [0.017, 10.658, 7.473], [4.286, 4.559, 7.565], [2.319, 9.311, 7.588], [6.431, 3.022, 7.632], [2.201, 2.952, 7.635], [4.326, 11.028, 7.895], [0.18, 6.288, 9.239], [6.574, 7.604, 9.358], [8.596, 0.086, 9.441], [4.27, 6.316, 9.506], [6.244, 1.383, 9.807], [2.169, 7.889, 9.836], [2.233, 1.406, 9.834], [4.177, 12.124, 10.596], [0.264, 4.941, 11.501], [0.346, 2.141, 11.641], [6.541, 3.378, 11.682], [8.437, 11.316, 11.908], [7.026, 7.676, 11.924], [4.588, 9.768, 12.018], [4.391, 5.459, 12.088], [4.502, 1.379, 12.505], [6.954, 1.175, 12.693], [6.828, 5.47, 12.963], [2.334, 7.477, 13.043], [2.47, 11.771, 13.056], [2.343, 3.45, 13.162], [7.015, 9.664, 13.241], [5.015, 7.585, 13.683], [5.037, 3.432, 13.735], [5.084, 11.611, 13.867], [0.733, 1.384, 13.941], [0.732, 5.509, 13.978], [0.774, 9.611, 14.28], [3.244, 9.591, 14.506], [3.306, 5.522, 14.684], [3.289, 1.418, 14.734], [7.638, 3.415, 14.744], [7.577, 7.454, 14.85], [7.58, 11.768, 14.931], [1.558, 7.518, 15.577], [5.887, 1.46, 15.579], [1.566, 11.661, 15.622], [5.889, 5.474, 15.592], [1.561, 3.45, 15.622], [5.816, 9.559, 15.644], [4.165, 7.553, 16.445], [4.16, 11.619, 16.468], [4.179, 3.467, 16.496], [8.487, 5.478, 16.514], [8.417, 9.589, 16.534], [8.501, 1.444, 16.539], [6.736, 7.527, 17.387], [6.728, 11.644, 17.416], [6.771, 3.467, 17.346], [2.441, 5.497, 17.335], [2.428, 9.58, 17.295], [2.438, 1.421, 17.372], [0.698, 7.553, 18.214], [0.701, 11.625, 18.232], [0.705, 3.466, 18.25], [5.018, 5.496, 18.231], [5.004, 9.582, 18.255], [5.025, 1.43, 18.224], [3.29, 7.542, 19.09], [3.287, 11.636, 19.102], [3.29, 3.459, 19.117], [7.634, 5.499, 19.094], [7.615, 9.595, 19.112], [7.632, 1.414, 19.099], [5.878, 7.542, 19.964], [5.866, 11.643, 19.97], [5.893, 3.46, 19.946], [1.57, 5.502, 19.948], [1.569, 9.592, 19.941], [1.563, 1.413, 19.982], [8.505, 7.559, 20.8], [8.501, 11.638, 20.832], [8.507, 3.443, 20.821], [4.154, 5.492, 20.854], [4.132, 9.591, 20.869], [4.148, 1.422, 20.855], [2.411, 7.535, 21.734], [2.411, 11.649, 21.741], [2.401, 3.462, 21.773], [6.78, 5.492, 21.664], [6.758, 9.621, 21.679], [6.779, 1.4, 21.673]]}, "structure_relaxed_in_r2scan": {"lattice_angstrom": [[8.672, 0.0, 0.0], [0.0, 12.264, 0.0], [-0.46, 0.716, 38.225]], "species": ["Rh", "Rh", "Rh", "Rh", "Rh", "Rh", "Zr", "Zr", "Zr", "Rh", "Rh", "Rh", "Rh", "Rh", "Rh", "Rh", "Rh", "Rh", "Ga", "Zr", "Rh", "Zr", "Zr", "Rh", "Ga", "Sb", "Sb", "Ga", "Rh", "Sb", "Ga", "Sb", "Ga", "Sb", "Sb", "Sb", "Ga", "Ga", "Ga", "Sb", "Sb", "Ga", "Ga", "Ga", "Sb", "Sb", "Sb", "Ga", "Sb", "Sb", "Sb", "Sb", "Ga", "Ga", "Ga", "Ga", "Sb", "Sb", "Sb", "Sb", "Ga", "Ga", "Ga", "Ga", "Sb", "Sb", "Sb", "Sb", "Ga", "Ga", "Ga", "Ga", "Sb", "Sb", "Sb", "Sb", "Ga", "Ga", "Ga", "Ga", "Sb", "Sb", "Sb", "Sb", "Ga", "Ga", "Ga", "Ga", "Sb", "Sb", "Sb", "Sb", "Ga", "Ga", "Ga", "Ga", "Sb", "Ga", "Sb", "Sb", "Ga", "Ga", "Ga", "Sb", "Ga", "Sb", "Ga", "Ga", "Sb", "Sb", "Sb", "Rh", "Sb", "Ga", "Ga", "Sb", "Ga", "Sb", "Sb", "Ga", "Rh", "Rh", "Zr", "Zr", "Zr", "Rh", "Rh", "Rh", "Rh", "Rh", "Rh", "Ga", "Rh", "Rh", "Rh", "Zr", "Zr", "Zr", "Rh", "Rh", "Rh", "Rh", "Rh", "Rh", "Zr", "Zr", "Zr", "Rh", "Rh", "Rh", "Rh", "Rh", "Rh", "Rh", "Rh", "Rh", "Zr", "Zr", "Zr", "Rh", "Rh", "Rh", "Rh", "Rh", "Rh", "Rh", "Rh", "Rh", "Zr", "Zr", "Zr", "Rh", "Rh", "Rh", "Rh", "Rh", "Rh", "Rh", "Rh", "Rh", "Zr", "Zr", "Zr", "Rh", "Rh", "Rh"], "cartesian_positions_angstrom": [[1.165, 4.792, -15.708], [1.179, 8.89, -15.664], [5.457, 10.923, -15.634], [5.485, 6.828, -15.629], [5.476, 2.754, -15.646], [1.17, 0.699, -15.592], [8.068, 6.945, -14.942], [8.085, 2.661, -14.889], [8.118, 10.935, -14.83], [3.822, 4.778, -14.728], [3.734, 8.885, -14.719], [3.751, 0.715, -14.712], [6.302, 0.692, -14.038], [6.281, 8.924, -13.954], [6.502, 4.783, -13.943], [1.974, 6.755, -13.844], [2.051, 10.943, -13.731], [2.029, 2.817, -13.808], [0.348, 4.837, -13.305], [4.748, 6.789, -13.154], [0.23, 8.848, -13.146], [4.874, 2.807, -13.118], [4.756, 10.911, -13.061], [0.237, 0.819, -13.008], [2.732, 4.802, -12.425], [2.605, 8.72, -12.2], [2.718, 0.82, -12.181], [0.176, 10.93, -11.918], [7.991, 3.202, -11.69], [7.037, 8.042, -11.626], [6.647, 5.324, -11.516], [6.728, 0.753, -11.516], [1.146, 2.352, -10.329], [0.452, 5.229, -10.208], [4.33, 4.761, -10.066], [4.517, 10.81, -9.817], [6.388, 3.002, -9.845], [2.438, 9.244, -9.478], [6.565, 9.248, -9.341], [0.148, 10.596, -9.346], [2.172, 1.692, -7.774], [-0.01, 5.975, -7.667], [4.31, 0.042, -7.643], [4.311, 6.045, -7.633], [6.486, 1.594, -7.589], [2.167, 7.544, -7.521], [6.504, 7.506, -7.453], [0.057, 0.157, -7.478], [0.0, 10.731, -5.42], [0.0, 4.599, -5.42], [4.336, 10.731, -5.42], [4.336, 4.599, -5.42], [2.168, 3.066, -5.42], [2.168, 9.198, -5.42], [6.504, 3.066, -5.42], [6.504, 9.198, -5.42], [2.168, 1.533, -3.252], [2.168, 7.665, -3.252], [6.504, 1.533, -3.252], [6.504, 7.665, -3.252], [4.336, 6.132, -3.252], [4.336, 0.0, -3.252], [0.0, 6.132, -3.252], [0.0, 0.0, -3.252], [4.336, 4.599, -1.084], [4.336, 10.731, -1.084], [0.0, 4.599, -1.084], [0.0, 10.731, -1.084], [6.504, 9.198, -1.084], [6.504, 3.066, -1.084], [2.168, 9.198, -1.084], [2.168, 3.066, -1.084], [6.504, 7.665, 1.084], [6.504, 1.533, 1.084], [2.168, 7.665, 1.084], [2.168, 1.533, 1.084], [0.0, 0.0, 1.084], [0.0, 6.132, 1.084], [4.336, 0.0, 1.084], [4.336, 6.132, 1.084], [0.0, 10.731, 3.252], [0.0, 4.599, 3.252], [4.336, 10.731, 3.252], [4.336, 4.599, 3.252], [2.168, 3.066, 3.252], [2.168, 9.198, 3.252], [6.504, 3.066, 3.252], [6.504, 9.198, 3.252], [2.168, 1.533, 5.42], [2.168, 7.665, 5.42], [6.504, 1.533, 5.42], [6.504, 7.665, 5.42], [4.336, 6.132, 5.42], [4.336, 0.0, 5.42], [0.0, 6.132, 5.42], [0.0, 0.0, 5.42], [0.027, 4.402, 7.438], [6.368, 9.382, 7.48], [0.024, 10.631, 7.461], [4.283, 4.546, 7.575], [2.327, 9.305, 7.579], [6.439, 3.003, 7.672], [2.204, 2.928, 7.645], [4.333, 11.032, 7.899], [0.182, 6.27, 9.194], [6.57, 7.571, 9.366], [8.647, 0.056, 9.43], [4.225, 6.312, 9.513], [6.261, 1.28, 9.832], [2.132, 7.902, 9.829], [2.25, 1.388, 9.859], [4.187, 12.06, 10.605], [0.248, 4.958, 11.48], [0.341, 2.173, 11.594], [6.566, 3.396, 11.736], [8.416, 11.335, 11.949], [7.036, 7.677, 11.916], [4.569, 9.751, 12.071], [4.391, 5.483, 12.131], [4.5, 1.404, 12.479], [6.938, 1.19, 12.663], [6.823, 5.481, 12.979], [2.333, 7.509, 13.04], [2.476, 11.78, 13.01], [2.32, 3.461, 13.156], [6.974, 9.67, 13.222], [5.046, 7.594, 13.694], [5.023, 3.439, 13.762], [5.074, 11.62, 13.863], [0.721, 1.372, 13.888], [0.743, 5.55, 13.94], [0.77, 9.637, 14.253], [3.264, 9.598, 14.53], [3.314, 5.55, 14.661], [3.286, 1.413, 14.696], [7.653, 3.425, 14.781], [7.582, 7.482, 14.852], [7.569, 11.772, 14.927], [1.573, 7.56, 15.568], [5.89, 1.467, 15.541], [1.568, 11.662, 15.596], [5.889, 5.491, 15.557], [1.572, 3.453, 15.596], [5.83, 9.584, 15.65], [4.18, 7.553, 16.47], [4.165, 11.632, 16.477], [4.173, 3.472, 16.5], [8.5, 5.5, 16.493], [8.439, 9.596, 16.531], [8.508, 1.444, 16.53], [6.747, 7.548, 17.379], [6.734, 11.646, 17.399], [6.771, 3.476, 17.343], [2.439, 5.502, 17.33], [2.426, 9.6, 17.289], [2.439, 1.421, 17.36], [0.696, 7.549, 18.218], [0.695, 11.64, 18.227], [0.702, 3.475, 18.235], [5.03, 5.514, 18.211], [5.004, 9.59, 18.253], [5.032, 1.431, 18.205], [3.295, 7.556, 19.085], [3.286, 11.641, 19.093], [3.304, 3.468, 19.097], [7.635, 5.51, 19.08], [7.629, 9.6, 19.11], [7.629, 1.425, 19.082], [5.891, 7.547, 19.964], [5.877, 11.646, 19.961], [5.904, 3.47, 19.937], [1.571, 5.504, 19.936], [1.565, 9.598, 19.939], [1.555, 1.417, 19.974], [8.512, 7.557, 20.791], [8.502, 11.648, 20.815], [8.509, 3.456, 20.807], [4.156, 5.508, 20.835], [4.132, 9.595, 20.851], [4.154, 1.426, 20.839], [2.417, 7.544, 21.715], [2.409, 11.653, 21.716], [2.409, 3.46, 21.721], [6.772, 5.502, 21.663], [6.741, 9.632, 21.678], [6.776, 1.408, 21.662]]}}], "notes_on_the_results": {"notes": ["in its cell the two crystals have mixed, so the interface isn't abrupt: the barrier there is that of the mixed layer found, and not of the contact's own crystal and face, and the interface energy includes the heat of that reaction, as far as this thin cell and short search let it go", "the search could add or remove atoms at the chemical potentials given, as if from a reservoir, and the interface energy includes what that gained; had the two crystals been their only source, with pure elements left over, the same cells would give 0.44 J/m², or less if those elements reacted in turn", "the calculated gap is 0.2 to 0.4 eV narrower than the measured one"]}, "run_times": ["structure search with the learned potential PET-MAD, 2 runs (151 to 186 atoms): 1,057 to 1,175 s each on 16 vCPUs (AMD EPYC).", "r²SCAN relaxation in our DFT code (186 atoms): 438 s on 60 vCPUs (AMD EPYC).", "r²SCAN single point in our DFT code (186 atoms): 641 s on 60 vCPUs (AMD EPYC)."]}